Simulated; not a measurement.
{"formula": "RbHgCdBr5", "space_group": "C2/c", "property": "orbital make-up of the electronic states", "method": {"name": "r²SCAN+rVV10, with Löwdin's projections of the states", "program": "our DFT code", "known_error": "In our tests on 61 crystals, our DFT code and VASP agreed within 0.05 eV on a centre and 1 point on a share nine times in ten, but another choice of orbitals often changes a share by 10 to 60% of itself, and typically moves a centre by 0.1 eV, or by 0.3 for an early metal's d and 0.7 for a metal's p."}, "notes": ["Our DFT code projects the states on free atoms' orbitals, made orthogonal by Löwdin's method, and our own script averages over energy, so counts and shares are approximate.", "A shell's centre is the mean energy of the middle 80% of its filled states, over all its element's atoms, and its marks are the means around their 10% and 90% points. Its count includes its share of the bonds, so a formally empty shell has one too.", "In our tests against measurement (in arXiv:1505.05245 and arXiv:2007.11150), r²SCAN put the d states of Zn and Cd 1.6 to 3.2 eV too high.", "Energies are from the valence-band top, and states are counted down to −17 eV. A shell may have gaps between its marks, so its centre is a mean and needn't be a level. Weight in a distant band can pull a mark far out, and the centre too.", "The shares of the highest filled and the lowest empty state are means over any states that are degenerate with them. Those within 0.3 eV can differ, since a flatter band nearby can outweigh that state.", "These states are calculated without spin–orbit coupling, which would split Br 4p, Hg 5d and Rb 4p.", "The remaining notes are on the crystal's structure and ground state.", "The gap of a halide in r²SCAN+rVV10 is typically 25 to 35% too narrow, by our tests."], "caution": "Some of these results are doubtful; see the notes after them.", "structure": {"cell": {"a": 9.235, "b": 12.487, "c": 9.954, "beta": 110.56}, "sites": [["Rb", "4e", 0, 0.3525, 0.25], ["Hg", "4e", 0, 0.6815, 0.25], ["Cd", "4a", 0, 0, 0], ["Br", "4e", 0, 0.0787, 0.25], ["Br", "8f", 0.1213, 0.2022, 0.5966], ["Br", "8f", 0.1911, 0.4326, 0.9641]], "relaxed_in": "r²SCAN+rVV10", "starting_structure": "a calculated one from the Alexandria database"}, "values": {"filled_shells": {"Rb 4p": {"electrons_per_atom": 6.0, "centre_eV": -9.09, "lower_mark_eV": -9.1, "upper_mark_eV": -9.0}, "Hg 5d": {"electrons_per_atom": 10.0, "centre_eV": -5.48, "lower_mark_eV": -5.7, "upper_mark_eV": -4.0}, "Cd 4d": {"electrons_per_atom": 10.0, "centre_eV": -7.09, "lower_mark_eV": -7.3, "upper_mark_eV": -6.9}, "Br 4p": {"electrons_per_atom": 5.6, "centre_eV": -1.24, "lower_mark_eV": -3.5, "upper_mark_eV": -0.3}}, "shares_within_0.3_eV_of_the_valence_band_top_percent": {"Br 4p": 93, "Hg 5d": 4, "Cd 4d": 2, "the rest": 1}, "shares_within_0.3_eV_of_the_conduction_band_bottom_percent": {"Br 4p": 27, "the rest": 73}, "shares_of_the_highest_filled_state_percent": {"Br 4p": 91, "Hg 5d": 5, "Cd 4d": 2, "the rest": 2}, "shares_of_the_lowest_empty_state_percent": {"Br 4p": 23, "the rest": 76}}, "ground_state": {"method": "r²SCAN+rVV10", "program": "our DFT code", "energy_above_hull_meV_per_atom": 46, "magnetic_order": "none"}, "notes_on_the_results": {"notes": ["The highest energy at which Rb 4p holds most of the states is −9.02 eV, and the next band begins 1.50 eV above that.", "The rest of the states lies in shells that aren't named, such as most elements' outer s, or in no orbital, as between the atoms. At the conduction-band bottom it is so large that the named shells are a poor description. Most metals' empty p shells aren't projected on, so their neighbours' counts and shares take in part of that weight."]}, "run_times": {"this_property": ["Our DFT code, r²SCAN+rVV10 single point with density of states (16 atoms, 48 k-points, 384-point k-mesh for the density of states): 57 s on 16 vCPUs (Intel Xeon)."]}}